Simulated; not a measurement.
{"formula": "TaON", "space_group": "P2_1/c", "property": "Seebeck coefficient against doping and temperature", "of": {"carriers": "holes"}, "method": {"name": "Boltzmann equation at a constant relaxation time, on HSE06's bands with spin–orbit coupling, as our own script fitted them to its levels and r²SCAN's", "program": "Our DFT code and BoltzTraP2 26.3.1", "known_error": "In our only tests with gaps over 1 eV in r²SCAN, on three oxides and TiCoSb, whose gaps reach 2.2 eV, it fell short of all 14 measured coefficients, typically by a third."}, "notes": ["BoltzTraP2 interpolated the bands from 453 k-points that symmetry leaves distinct, and misses further points near the edges by about 1 meV.", "Each mass is that of one parabolic band with as many holes and the same conductivity or Seebeck coefficient.", "The values without an axis are for grains of all orientations side by side. In so low a symmetry the axes are the conductivity's principal ones, which are found anew at each doping and temperature.", "While one sign of carrier conducts, the coefficient depends on how the relaxation time changes with energy, and not on its length. The second set of values has scattering in proportion to the density of states, which in doped crystals missed measurements by more, nearly always falling short, and sometimes had the wrong sign.", "Doping only moves the Fermi level in the static crystal's bands, which is crude at 10²¹ per cm³. Phonon drag and polarons are left out, and whether the crystal can be so doped or so heated isn't calculated.", "The remaining notes are on the crystal's structure and ground state.", "The gap in r²SCAN is typically 20 to 30% too narrow, by our tests."], "caution": "Some of these results are doubtful; see the notes after them.", "structure": {"cell": {"a": 4.971, "b": 5.035, "c": 5.186, "beta": 99.63}, "sites": [["Ta", "4e", 0.2069, 0.0453, 0.2839], ["O", "4e", 0.4378, 0.1742, 0.653], ["N", "4e", 0.0558, 0.744, 0.5211]], "relaxed_in": "r²SCAN", "starting_structure": "a measured one from the Crystallography Open Database"}, "values": {"net_doping_per_cm3": [1e+18, 1e+19, 1e+20, 1e+21], "seebeck_coefficient_microvolt_per_K": {"300 K": [690, 492, 299, 137], "600 K": [794, 596, 399, 210], "900 K": [839, 641, 443, 248]}, "seebeck_coefficient_with_scattering_by_density_of_states_microvolt_per_K": {"300 K": [613, 415, 223, 76], "600 K": [726, 528, 332, 156], "900 K": [791, 593, 396, 208]}, "seebeck_coefficient_by_axis_microvolt_per_K": {"best conducting": {"300 K": [672, 474, 281, 122], "600 K": [781, 583, 386, 201], "900 K": [831, 633, 435, 241]}, "second": {"300 K": [660, 462, 268, 177], "600 K": [837, 638, 439, 238], "900 K": [865, 667, 468, 268]}, "third": {"300 K": [785, 586, 386, 108], "600 K": [757, 558, 361, 175], "900 K": [801, 603, 405, 211]}}, "conductivity_over_relaxation_time_1e18_per_ohm_m_s": {"300 K": [0.018, 0.18, 1.8, 16], "600 K": [0.016, 0.16, 1.5, 15], "900 K": [0.014, 0.14, 1.4, 13]}, "conductivity_over_relaxation_time_by_axis_1e18_per_ohm_m_s": {"best conducting": {"300 K": [0.032, 0.32, 3.1, 25], "600 K": [0.023, 0.23, 2.3, 21], "900 K": [0.02, 0.2, 2.0, 19]}, "second": {"300 K": [0.013, 0.13, 1.2, 15], "600 K": [0.015, 0.15, 1.5, 16], "900 K": [0.015, 0.15, 1.5, 16]}, "third": {"300 K": [0.01, 0.1, 1.1, 9.1], "600 K": [0.0084, 0.084, 0.83, 7.1], "900 K": [0.0062, 0.062, 0.62, 5.6]}}, "fermi_level_below_the_valence_band_top_eV": {"300 K": [-0.14, -0.08, -0.02, 0.07], "600 K": [-0.35, -0.23, -0.11, 0.03], "900 K": [-0.57, -0.4, -0.22, -0.02]}, "conductivity_mass_in_electron_masses": {"300 K": [1.5, 1.5, 1.6, 1.7], "600 K": [1.8, 1.8, 1.8, 1.9], "900 K": [2.0, 2.0, 2.0, 2.1]}, "seebeck_mass_in_electron_masses": {"300 K": [4.6, 4.6, 4.7, 5.4], "600 K": [5.1, 5.1, 5.2, 5.3], "900 K": [4.8, 4.9, 4.8, 4.8]}, "highest_power_factor_over_relaxation_time_1e10_W_per_m_K2_s": {"300 K": 31, "600 K": 65, "900 K": 82}, "doping_at_that_power_factor_per_cm3": {"300 K": 1e+21, "600 K": 1e+21, "900 K": 1e+21}, "seebeck_coefficient_at_that_power_factor_microvolt_per_K": {"300 K": 137, "600 K": 210, "900 K": 248}, "gap_of_these_bands_eV": 3.13}, "ground_state": {"method": "r²SCAN", "program": "our DFT code", "energy_above_hull_meV_per_atom": 0, "magnetic_order": "none"}, "notes_on_the_results": {"notes": ["The bands are r²SCAN's, corrected by a fit to HSE06's own levels at 48 k-points. Near the edges the fit misses a point that is left out of it by about 4 meV, on average.", "The bands have a gap of 3.13 eV, against a gap of 2.33 eV in r²SCAN with spin–orbit coupling.", "Within 0.3 eV of their top, the valence bands have maxima at Γ (one valley) and at the zone-boundary point k = (0, 0, 0.5) (one valley, shared by 2 bands, 0.04 eV lower). Here k is in the reciprocal axes of the conventional cell. Valleys with a barrier of under 15 meV between them count as one.", "The highest power factor is sought among the dopings of 10¹⁷ to 10²¹ per cm³ that give the coefficient the carriers' own sign, and leave the Fermi level within 0.5 eV of the gap. At 300, 600 and 900 K it is still rising at one of those limits.", "The remaining notes are on the crystal's structure and ground state.", "Only estimates put some other structures of this formula higher, so one may still be lower. They rest partly on a stored DFT result in ABINIT's r²SCAN, shifted by a fit to the scale of our DFT code's r²SCAN, and partly on a structure that a learned potential relaxed, and DFT didn't."]}, "run_times": {"this_property": ["Our DFT code, r²SCAN+SOC single point with band energies, 8 runs (12 atoms, 80 k-points): from 12 s (bands at 14 k-points) to 49 s (bands at 99 k-points) on 16 vCPUs, summing to 4.1 min.", "Gaussian-process model of a hybrid's correction to the bands, 3 runs: 2 s each on 4 vCPUs (Intel Xeon), summing to 6 s.", "Our DFT code, HSE06+SOC single point with band energies, 2 runs (12 atoms, 36 k-points, light settings): 3.5 min (bands at 15 k-points) and 5.9 min (bands at 19 k-points) on 16 vCPUs (AMD EPYC).", "BoltzTraP2, band interpolation and Boltzmann transport (12 atoms, 10 bands, 453 irreducible k-points): 7 s on 4 vCPUs (Intel Xeon).", "BoltzTraP2, band interpolation and search for valleys (12 atoms, 10 bands, 453 irreducible k-points): 4 s on 4 vCPUs (Intel Xeon).", "Together these used 3.6 vCPU-hours."]}}